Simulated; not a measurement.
{"material": "Mn₅Si₃ on 3C-SiC(001)", "family": "contacts to silicon carbide", "design": {"semiconductor": "3C-SiC", "face": "(001)", "contact": "Mn5Si3"}, "method": "Our DFT code. The contact is strained by up to 7% to fit the semiconductor's face, in up to eight orientations. For each, the learned potential PET-MAD searches where the two crystals end and how their outer atoms lie. Cells are ranked by its interface energy plus its energy for straining 1 nm of the contact. The lowest four, of those within 0.4 J/m² of the lowest, are relaxed in r²SCAN with PAW at 480 eV. Each alternates semiconductor and contact, with no vacuum and two interfaces, which are searched separately. Unless the face is polar, its barrier is the mean of the two. The electrostatic potential in the semiconductor's middle places the bulk's HSE06 band edges against r²SCAN's Fermi level, and the result is the mean over the cells. A cell's k-mesh is shifted to leave out the zone's centre and its other high-symmetry points, so that r²SCAN's narrow gap holds the Fermi level back less. VASP supplied the edges' small steps from the k-mesh to the true extrema, and the valence edge's rise by spin–orbit coupling.", "check_against_measurements": {"summary": "This method failed its comparison with measurements on such contacts. Against 8 published barriers of cleanly laid or reacted contacts on bare 6H-SiC, it was 0.39 eV off (root mean square), and 0.18 eV too high on average. Seven more, on oxygen-covered 3C-SiC, were 0.71 eV too low. Over all 15, the difference between two contacts was 0.51 eV off, which is worse than the 0.41 eV of predicting none, and had the right sign in only 12 of 23 pairs that differ by 0.2 eV or more. Most compounds, and interface energies, are unchecked. The calculated gaps are 0.11 to 0.14 eV under the measured ones in Hara's thesis (Kyoto University). So these values are this method's, and aren't known to be a real contact's.", "properties": {}}, "no_result": "1 of its 1 cells gave no result, as their electrons didn't reach self-consistency, their distances or energies were impossible, or their runs were lost.", "run_times": ["structure search with the learned potential PET-MAD (235 atoms): 1,944 s on 16 vCPUs (AMD EPYC)."]}